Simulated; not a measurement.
{"formula": "La4Ti5Si4O22", "space_group": "C2/m", "property": "relaxed structure and formation energy", "method": {"name": "r²SCAN+U (U = 1.4 eV on Ti)", "program": "dft", "known_error": "On oxides and halides with a U in our tests, it missed measured formation enthalpies by 0.03 eV per atom and volumes by 1% on average. Its competing phases and elements may have used any of our builds. Put on one zero, their energies agreed within 0.13 meV per atom in nine of ten, but about one magnetic run in fifty ended in another state."}, "notes": ["A learned potential took the relaxation's first steps, and DFT finished it. No distortion of lower symmetry was looked for, except any that an order of spins or orbitals brings, so the crystal may be unstable against one.", "The hull is built from a list of measured and predicted phases of these elements, in the same method. Most of those were relaxed by a learned potential and then loosely by DFT, which in a few left the potential's cell as it was.", "The energies of the metals with a U, and of O₂, F₂ and Cl₂, each have a shift that is fitted to measured formation enthalpies.", "A label such as La1 counts that element's sites, in the structure's order.", "The formation energy is relative to double hcp La, Ti's fitted energy, diamond Si and O₂'s fitted energy.", "Our list of phases has no other structure of this formula, so none was compared.", "In our tests on six oxides and oxyhalides of Ti or V with one d electron, the gap in r²SCAN with a U was 0.1 to 0.7 eV too narrow in three, but about 0.8 too wide in the three whose measured gaps are only 0.1 to 0.2 eV.", "r²SCAN+U can choose the wrong magnetic order, or give one to a crystal that really has none.", "A U can give moments to a compound with one d electron that really has none, as it does the metal SrVO₃, and VO₂, whose ions really pair."], "caution": "Some of these results are doubtful; see the notes after them.", "structure": {"cell": {"a": 13.616, "b": 5.727, "c": 11.164, "beta": 100.71}, "sites": [["La", "4i", 0.1432, 0, 0.2585], ["La", "4i", 0.4298, 0, 0.2544], ["Ti", "2a", 0, 0, 0], ["Ti", "2b", 0, 0.5, 0], ["Ti", "2c", 0, 0, 0.5], ["Ti", "4e", 0.25, 0.25, 0], ["Si", "4i", 0.2038, 0, 0.7294], ["Si", "4i", 0.3608, 0, 0.544], ["O", "4i", 0.0901, 0, 0.6584], ["O", "4i", 0.1498, 0, 0.0214], ["O", "4i", 0.2806, 0, 0.6356], ["O", "4i", 0.3116, 0, 0.4031], ["O", "4i", 0.3592, 0, 0.0262], ["O", "8j", 0.0218, 0.2563, 0.1311], ["O", "8j", 0.0709, 0.2683, 0.4131], ["O", "8j", 0.2245, 0.2347, 0.8117]], "relaxed_in": "r²SCAN+U (U = 1.4 eV on Ti)", "before_relaxation": {"source": "a calculated one from the Materials Project", "space_group": "C2/m", "cell": {"a": 13.763, "b": 5.708, "c": 11.212, "beta": 100.6}, "sites": [["La", "4i", 0.1419, 0, 0.2578], ["La", "4i", 0.4308, 0, 0.2522], ["Ti", "2a", 0, 0, 0], ["Ti", "2b", 0, 0.5, 0], ["Ti", "2c", 0, 0, 0.5], ["Ti", "4e", 0.25, 0.25, 0], ["Si", "4i", 0.2043, 0, 0.7295], ["Si", "4i", 0.3614, 0, 0.5435], ["O", "4i", 0.0917, 0, 0.6565], ["O", "4i", 0.1498, 0, 0.0176], ["O", "4i", 0.2838, 0, 0.6391], ["O", "4i", 0.3112, 0, 0.4026], ["O", "4i", 0.3563, 0, 0.022], ["O", "8j", 0.0211, 0.2506, 0.1326], ["O", "8j", 0.0702, 0.2657, 0.4131], ["O", "8j", 0.2242, 0.2362, 0.8139]]}}, "values": {"formation_energy_eV_per_atom": -3.458, "energy_above_hull_meV_per_atom": 0, "band_gap_eV": 0.54, "gap_is_direct": false, "least_direct_gap_eV": 0.56, "density_g_per_cm3": 4.89, "volume_Å3_per_atom": 12.22, "magnetic_order": "ferrimagnetic", "kind_of_order_is_decided_in_this_method": false, "net_moment_μB_per_formula_unit": 2.0, "dimensions_of_bonding": 3, "is_polar": false, "nearest_neighbours_Å": {"Si–O": 1.59, "Ti–O": 1.96, "La–O": 2.46}, "neighbours": {"La1": "8 O at 2.46 to 2.67 Å [2 more O at 3.20 Å]", "La2": "10 O (8 at 2.46 to 2.71 and 2 at 3.05 Å)", "Ti1 and Ti4": "6 O at 2.01 to 2.07 Å [TiO₆ octahedron, angles 84 to 96°]", "Ti2": "6 O (2 at 1.99 and 4 at 2.00 Å) [TiO₆ octahedron, angles 85 to 95°]", "Ti3": "6 O (2 at 1.96 and 4 at 2.14 Å) [TiO₆ octahedron, angles 81 to 99°]", "Si1 and Si2": "4 O at 1.59 to 1.64 Å [SiO₄ tetrahedron, angles 103 to 114°]", "O1": "1 Si at 1.60 Å, 1 Ti at 1.96 Å (Si–O–Ti 146°) and 2 La at 3.05 Å", "O2 and O5": "3 Ti at 1.99 to 2.05 Å and 1 La at 2.55 to 2.67 Å", "O3": "2 Si at 1.61 and 1.63 Å (178° apart)", "O4": "1 Si at 1.59 Å and 2 La at 2.52 and 2.55 Å", "O6": "2 Ti at 2.00 and 2.05 Å (90° apart) and 2 La at 2.46 Å", "O7 and O8": "1 Si at 1.62 to 1.64 Å, 1 Ti at 2.07 to 2.14 Å (Si–O–Ti 126 to 137°) and 2 La at 2.59 to 2.71 Å"}, "shortest_distances_of_other_pairs_Å": {"Ti–Ti": 2.86, "La–Ti": 3.16, "Si–Si": 3.24, "La–Si": 3.29, "Ti–Si": 3.3, "La–La": 3.91}, "lowest_mixture_of_other_formulas": [{"formula": "La2Si2O7", "space_group": "P-1", "share_of_atoms": 0.503, "formation_energy_eV_per_atom": -3.584, "structure_is_from": "the Materials Project"}, {"formula": "La4Ti9Si4O30", "space_group": "C2/m", "share_of_atoms": 0.269, "formation_energy_eV_per_atom": -3.425, "structure_is_from": "the Materials Project"}, {"formula": "Ti2O3", "space_group": "Immm", "share_of_atoms": 0.229, "formation_energy_eV_per_atom": -3.146, "structure_is_from": "OQMD"}], "energy_above_that_mixture_meV_per_atom": -17}, "notes_on_the_results": {"notes": ["Through its 8 O, La1 shares faces with 1 La and 1 Ti, edges with 2 La and 3 Ti, and corners with 2 Ti and 5 Si. Through its 10 O, La2 shares faces with 1 La and 1 Ti, edges with 2 La, 4 Ti and 3 Si, and corners with 2 La, 2 Ti and 1 Si. Through their 6 O, Ti1 and Ti2 each share faces with 2 La, edges with 2 Ti, and corners with 4 La and 4 Ti (Ti–O–Ti 132 to 133°). Through its 6 O, Ti3 shares edges with 6 La, and corners with 6 Si. Through its 6 O, Ti4 shares edges with 4 La and 2 Ti, and corners with 4 Ti (Ti–O–Ti 132 to 133°) and 2 Si. Through its 4 O, Si1 shares edges with 2 La, and corners with 2 La, 3 Ti and 1 Si (Si–O–Si 178°). Through its 4 O, Si2 shares an edge with 1 La, and corners with 4 La, 2 Ti and 1 Si (Si–O–Si 178°).", "The relaxed crystal is itself among the listed phases, one from the Materials Project, and the Materials Project or the COD lists a sample in its space group.", "The magnetic order is undecided, since the lowest states are too close to rank with confidence.", "Occupations of the d shells' natural orbitals, out of 1 for each spin, with U = 1.4 eV on Ti: Ti1, majority 0.75, 0.26, 0.23, 0.14, 0.12 and minority 0.24, 0.23, 0.13, 0.11, 0.09; Ti2, majority 0.35, 0.28 × 2, 0.17, 0.14 and minority 0.28, 0.27, 0.18, 0.14, 0.13; Ti3, majority 0.98, 0.24, 0.17, 0.10, 0.09 and minority 0.21, 0.17, 0.09, 0.08, 0.06; Ti4, majority 0.91, 0.24, 0.21, 0.11, 0.10 and minority 0.23, 0.20, 0.13, 0.09, 0.08.", "The electrons with a U may settle in several states, and this is the lowest that a search found in this cell.", "The band gap runs from the top of the valence bands at the zone-boundary point k = (0.5, 0.5, −0.5) in the majority spin to the bottom of the conduction bands at the zone-boundary point k = (1, 0, 0) in the other. The least direct gap within one spin lies at the zone-boundary point k = (0.5, 0.5, −0.5). Here k is in the reciprocal axes of the conventional cell."]}, "run_times": {"relaxation_and_ground_state": ["The learned potential PET-MAD, first guess at the structure, which DFT may not use (35 atoms): 19 s on 4 vCPUs (AMD EPYC).", "r²SCAN+U single point, 2 runs (35 atoms, 24 k-points, spin-polarised): 41 to 53 s each on 16 vCPUs (AMD EPYC).", "r²SCAN+U search for the lowest filling of the orbitals, 2 runs (35 atoms, spin-polarised, light settings): 26 s (6 k-points) and 6.7 min (9 k-points) on 4 vCPUs (AMD EPYC).", "r²SCAN+U relaxation, 3 runs (spin-polarised): from 64 s (35 atoms, 50 k-points, 7 steps) to 4.6 min (70 atoms, 30 k-points, 8 steps) on 16 vCPUs (AMD EPYC), summing to 8.0 min.", "r²SCAN+U single point, 28 runs: from 9 s (35 atoms, 18 k-points, spin-polarised, light settings) to 3.2 min (70 atoms, 30 k-points, spin-polarised, light settings) on 16 vCPUs (AMD EPYC), summing to 24 min.", "r²SCAN+U single point with band energies, 2 runs (35 atoms, 120 k-points, spin-polarised): 54 s (bands at 30 k-points) and 2.4 min (bands at 193 k-points) on 16 vCPUs (AMD EPYC).", "Together these used 10 vCPU-hours."]}}